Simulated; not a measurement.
{"formula": "RbMn4S8", "space_group": "R-3m", "property": "Bader charges", "method": {"name": "r²SCAN, with Bader's analysis of the density", "program": "our DFT code", "known_error": "In our tests on over 100 crystals, our DFT code's and VASP's mean charges of an element differed by 0.01 e in the median, and by about 0.3 e at most, in perchlorates, where our DFT code's match a calculation with all the electrons."}, "notes": ["Sites are numbered by element in the order of the structure's list, and are given only where an element's atoms differ by 0.05 e or more.", "A Bader charge is not an oxidation state: in a salt it's usually smaller, and in an alloy it also counts how the atoms share the space.", "Our own script averages the atoms' charges, and gives any maximum of the density on a bond between two like atoms of a non-metal or metalloid to those atoms.", "Electrons between the atoms, as in an electride, count as an atom's unless the density has a maximum there.", "The remaining notes are on the crystal's structure and ground state.", "Without a U, r²SCAN can turn an insulating sulfide or selenide with moments into a metal, as r²SCAN did GaV₄S₈ in our tests, though most such metals had no gap in HSE06 either.", "r²SCAN can give a metal moments that are too large, or that the real one lacks, and can choose the wrong order."], "caution": "The crystal's structure or ground state is in some doubt; see the notes after the results.", "values": {"mean_charges_e": {"Rb": 0.88, "Mn": 1.34, "S": -0.78}, "charges_of_unlike_sites_e": {"S1": -0.73, "S2": -0.8}, "mean_basin_volumes_Å3": {"Rb": 29.0, "Mn": 9.1, "S": 26.5}}, "structure": {"cell": {"a": 6.79, "c": 24.722}, "sites": [["Rb", "3a", 0, 0, 0], ["Mn", "3b", 0, 0, 0.5], ["Mn", "9d", 0.5, 0, 0.5], ["S", "6c", 0, 0, 0.2194], ["S", "18h", 0.1699, 0.8301, 0.5531]], "relaxed_in": "r²SCAN", "starting_structure": "a calculated one from the Alexandria database"}, "ground_state": {"method": "r²SCAN", "program": "our DFT code", "energy_above_hull_meV_per_atom": 0, "magnetic_order": "ferrimagnetic", "kind_of_order_is_decided_in_this_method": false}, "notes_on_the_results": {"notes": ["The basins leave out 16% of the cell, where the density is under 0.001 electrons per bohr³.", "The remaining notes are on the crystal's structure and ground state.", "The magnetic order is undecided, since the lowest states are too close to rank with confidence."]}, "run_times": {"this_property": ["Our DFT code, r²SCAN single point with Bader charges (13 atoms, 338 k-points, spin-polarised): 35 s on 16 vCPUs (Intel Xeon)."]}}